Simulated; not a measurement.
{"formula": "ZrRhGa", "space_group": "P-62m", "property": "relaxed structure and formation energy", "method": {"name": "r²SCAN", "program": "dft", "known_error": "On alloys and other crystals with few anions or none in our tests, it missed measured formation enthalpies by 0.05 eV per atom and volumes by 1.5% on average."}, "notes": ["A learned potential took the relaxation's first steps, and DFT finished it. No distortion of lower symmetry was looked for, except any that an order of spins or orbitals brings, so the crystal may be unstable against one.", "The hull is built from a list of measured and predicted phases of these elements, in the same method. Most of those were relaxed by a learned potential and then loosely by DFT, which in a few left the potential's cell as it was.", "In our tests the cohesive energies of 22 transition metals missed by 0.4 eV per atom on average, and a compound carries its elements' errors in proportion.", "The states at the Fermi level are averaged over about 0.1 eV.", "A label such as Rh1 counts that element's sites, in the structure's order.", "The formation energy is relative to ω-Zr (lower in r²SCAN than its usual form), fcc Rh and α-Ga.", "Our list of phases has no other structure of this formula, so none was compared."], "values": {"formation_energy_eV_per_atom": -0.898, "energy_above_hull_meV_per_atom": 0, "cohesive_energy_eV_per_atom": 5.55, "band_gap_eV": 0.0, "states_at_fermi_level_per_eV_per_atom": 0.59, "unenhanced_sommerfeld_coefficient_mJ_per_K2_per_mol_of_atoms": 1.39, "density_g_per_cm3": 8.65, "volume_Å3_per_atom": 16.89, "magnetic_order": "none", "dimensions_of_bonding": 3, "is_polar": false, "nearest_neighbours_Å": {"Rh–Ga": 2.58, "Zr–Rh": 2.78}, "neighbours": {"Zr": "5 Rh (4 at 2.78 and 1 at 2.86 Å), 6 Ga (2 at 2.94 and 4 at 3.04 Å) and 2 Zr at 3.36 Å", "Rh1": "6 Ga at 2.58 Å and 3 Zr at 2.86 Å", "Rh2": "3 Ga at 2.67 Å and 6 Zr at 2.78 Å", "Ga": "4 Rh (2 at 2.58 and 2 at 2.67 Å) and 6 Zr (2 at 2.94 and 4 at 3.04 Å)"}, "shortest_distances_of_other_pairs_Å": {"Rh–Rh": 3.36, "Ga–Ga": 3.36}, "lowest_mixture_of_other_formulas": [{"formula": "Rh2ZrGa", "space_group": "I4/mmm", "share_of_atoms": 0.667, "formation_energy_eV_per_atom": -0.945, "structure_is_from": "OQMD"}, {"formula": "ZrGa", "space_group": "I4_1/amd", "share_of_atoms": 0.333, "formation_energy_eV_per_atom": -0.724, "structure_is_from": "the Materials Project"}], "energy_above_that_mixture_meV_per_atom": -26}, "structure": {"cell": {"a": 7.227, "c": 3.36}, "sites": [["Zr", "3f", 0.3957, 0, 0], ["Rh", "1a", 0, 0, 0], ["Rh", "2d", "1/3", "2/3", 0.5], ["Ga", "3g", 0.7298, 0, 0.5]], "relaxed_in": "r²SCAN", "before_relaxation": {"source": "a calculated one from the Materials Project", "space_group": "P-62m", "cell": {"a": 7.269, "c": 3.319}, "sites": [["Zr", "3f", 0.393, 0, 0], ["Rh", "1a", 0, 0, 0], ["Rh", "2d", "1/3", "2/3", 0.5], ["Ga", "3g", 0.727, 0, 0.5]]}}, "notes_on_the_results": {"notes": ["The relaxed crystal is itself among the listed phases, one from the Materials Project, and the Materials Project or the COD lists a sample in its space group.", "No lower state came from starting with parallel or opposed spins."]}, "run_times": {"relaxation_and_ground_state": ["r²SCAN single point, 10 runs: from 6 s (9 atoms, 275 k-points, light settings) to 2.1 min (18 atoms, 150 k-points, spin-polarised, light settings) on 4 vCPUs (AMD EPYC), summing to 5.5 min.", "r²SCAN single point, 2 runs (18 atoms, spin-polarised, light settings): 39 s (198 k-points) and 67 s (216 k-points) on 16 vCPUs (AMD EPYC).", "r²SCAN relaxation (9 atoms, 297 k-points, 5 steps): 59 s on 4 vCPUs (AMD EPYC).", "r²SCAN single point with band energies (9 atoms, 432 k-points, bands at 144 k-points): 10 s on 16 vCPUs (AMD EPYC).", "Together these used 57 vCPU-minutes."]}}